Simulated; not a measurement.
{"formula": "V4(P4O13)(PO4)(P2O7)", "space_group": "P-1", "property": "refractive index and optical absorption", "method": {"name": "r²SCAN+U by independent particles, moved to HSE06's gap, without excitons, local fields, phonons or spin–orbit coupling", "program": "dft", "known_error": "We have no test on magnets, and in our tests on 54 other crystals with direct gaps over 1.2 eV, it missed the refractive index measured below the gap by 3% on average."}, "notes": ["HSE06 can hold up moments and open a false gap in a compound that is really a metal, as many with one d electron or a mixed valence are.", "The onsets share the error of HSE06's gap. In our tests on seven magnetic oxides of Ti or V, HSE06's gap was 0.9 to 2.2 eV wider than the measured one.", "Coordinates of k are in the reciprocal axes of the conventional cell.", "The remaining notes are on the crystal's structure and ground state.", "In our tests on oxides, the gap in r²SCAN with a U missed measured ones by 0.5 eV on average, and was about as often too wide as too narrow.", "r²SCAN+U can choose the wrong magnetic order, or give one to a crystal that really has none."], "caution": "Some of these results are doubtful; see the notes after them.", "values": {"refractive_index_at_long_wavelengths": 1.85, "electronic_permittivity": 3.42, "refractive_index_at_589_nm": 1.42, "refractive_index_at_589_nm_by_polarisation": {"at 61° from a": 1.1, "at 31° from a": 1.52, "at 17° from c": 1.61}, "birefringence_at_long_wavelengths": 0.226, "birefringence_at_589_nm": 0.514, "abbe_number": null, "onset_of_direct_absorption_at_1_per_μm_eV": 1.52, "onset_above_band_gap_eV": 0.01, "onset_of_direct_absorption_at_10_per_μm_eV": 1.79, "direct_absorption_at_589_nm_per_μm": 8.8, "efficiency_of_an_ideal_solar_cell_0.5_μm_thick_by_direct_absorption_percent": 24.5}, "structure": {"cell": {"a": 10.077, "b": 10.265, "c": 10.692, "alpha": 109.04, "beta": 111.67, "gamma": 104.75}, "sites": [["V", "2i", 0, 0.3942, 0.2416], ["V", "2i", 0.0135, 0.1608, 0.3872], ["V", "2i", 0.4869, 0.3303, 0.9123], ["V", "2i", 0.4972, 0.1101, 0.4227], ["P", "2i", 0.2295, 0.6746, 0.6126], ["P", "2i", 0.2389, 0.4678, 0.7432], ["P", "2i", 0.2485, 0.1113, 0.9762], ["P", "2i", 0.2528, 0.0432, 0.5534], ["P", "2i", 0.2732, 0.2808, 0.2709], ["P", "2i", 0.3045, 0.5602, 0.2405], ["P", "2i", 0.3101, 0.8803, 0.0627], ["O", "2i", 0.1056, 0.0026, 0.827], ["O", "2i", 0.1145, 0.7107, 0.6686], ["O", "2i", 0.1254, 0.4857, 0.1735], ["O", "2i", 0.1309, 0.5086, 0.8029], ["O", "2i", 0.1324, 0.778, 0.9451], ["O", "2i", 0.138, 0.2853, 0.3033], ["O", "2i", 0.1344, 0.5552, 0.4454], ["O", "2i", 0.138, 0.9167, 0.5554], ["O", "2i", 0.1521, 0.3227, 0.5996], ["O", "2i", 0.1614, 0.0759, 0.4263], ["O", "2i", 0.1873, 0.1624, 0.0953], ["O", "2i", 0.3126, 0.6004, 0.7084], ["O", "2i", 0.3362, 0.9387, 0.2228], ["O", "2i", 0.3479, 0.1842, 0.7081], ["O", "2i", 0.3504, 0.0268, 0.0331], ["O", "2i", 0.3474, 0.5682, 0.1229], ["O", "2i", 0.3517, 0.2543, 0.9906], ["O", "2i", 0.361, 0.8138, 0.6523], ["O", "2i", 0.365, 0.4421, 0.2914], ["O", "2i", 0.3753, 0.998, 0.5129], ["O", "2i", 0.3819, 0.4794, 0.8725], ["O", "2i", 0.3813, 0.7086, 0.3814], ["O", "2i", 0.3863, 0.2398, 0.3651], ["O", "2i", 0.4109, 0.8046, 0.032]], "relaxed_in": "r²SCAN+U (U = 1 eV on V)", "starting_structure": "a calculated one from the Materials Project"}, "ground_state": {"method": "r²SCAN+U", "program": "dft", "energy_above_hull_meV_per_atom": 8, "magnetic_order": "ferromagnetic", "kind_of_order_is_decided_in_this_method": false}, "notes_on_the_results": {"notes": ["Every transition is moved up by 1.23 eV, which makes the least direct gap 1.52 eV, as in HSE06. That is also its band gap, to within 0.02 eV.", "The transition across r²SCAN+U's least direct gap, at the zone-boundary point k = (0.5, −0.5, 0), is forbidden or nearly so: its Kane energy 2|p|²/m is under 0.01 eV. No transition at that point up to 3.0 eV higher has a mean Kane energy of 1 eV.", "The polarisations' onsets lie close together: their spread, from where one reaches 1 per μm to where all do, is 0.03 eV.", "Up to 9 eV, the mean ε₂, smoothed by 0.1 eV, has peaks of 2.1 at 1.8 eV, 0.38 at 3.1 eV, 1.2 at 5.3 eV and 1.7 at 7.6 eV.", "Light of 589 nm lies above the direct gap, so the index there is the real part of a complex one, which we haven't tested and which can change fast with the wavelength. The mean index doesn't rise from 656 nm to 486, where it is 1.75 and 1.71, so it has no Abbe number.", "The mean indices, the absorption, its onsets and the efficiency are from n and k averaged over the three principal polarisations, whose permittivities are the eigenvalues of the complex tensor. The electronic permittivity is the mean of those eigenvalues in the static limit, and so needn't be the mean index squared. At 589 nm the three polarisations have indices of 1.15, 1.49 and 1.60, and coefficients 4πk/λ of 21, 4.5 and 1.0 per μm. The principal polarisations aren't all linear here, so their indices differ from those of linear ones, which give the birefringence. Where the polarisations differ much, a real film or powder can be far from their mean, depending on its grains' size and orientation.", "Sunlight (AM1.5G) offers 28.6 mA/cm² above the band gap of 1.51 eV, of which a film 500 nm thick on a mirror, with no reflection at its front, absorbs 22.0. With only the radiative loss of a perfect absorber with that gap, a film's efficiency would be 24.5%. That is as uncertain as the absorption near the edge.", "The shift exceeds the gap that it corrects, so the strength of the absorption near the edge is uncertain. Where that absorption is strong, the index is uncertain too, even at long wavelengths. In a magnet one shift for all transitions is crude, and those within an ion's own shell, which colour many such crystals, are missing.", "The remaining notes are on the crystal's structure and ground state.", "The magnetic order is undecided, since the lowest states are too close to rank with confidence."]}, "run_times": {"this_property": ["HSE06 single point with band energies (70 atoms, 8 k-points, bands at 5 k-points, spin-polarised): 2.7 min on 32 vCPUs (AMD EPYC).", "r²SCAN+U single point with independent-particle optics (70 atoms, 48 k-points, 472 bands, k·p interpolation between the k-points, spin-polarised): 11 min on 16 vCPUs (Intel Xeon).", "r²SCAN+U single point with independent-particle optics (70 atoms, 48 k-points, 1 k-point for the optics, 119 empty bands, spin-polarised): 14 min on 16 vCPUs (Intel Xeon).", "Together these used 8.2 vCPU-hours."]}}